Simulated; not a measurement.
{"series": "Capture at the levels of Ag_Ge in germanium", "what_changes": "the charge", "about": "These values are gathered from the members' own records, and the series may have further members that aren't given here. A pair of members is compared in the methods that have both. The methods disagree on it if two put it in opposite orders, each by more than any stated margin, and it's otherwise too close to tell if one is within that margin. Signs are counted likewise. A percentage is null where the mean size is within the margin. Agreement between methods doesn't show that they're right.", "quantities": [{"quantity": "the level above the valence band, in eV", "methods_and_checks": ["DFT, in supercells of 120 to 224 sites, with the screened hybrid HSE06, r²SCAN with 1/ε∞ of exact exchange (DD-r²SCAN), the middle-range hybrid HISS and plain r²SCAN. Each has its own band edges and its own curves, along the line between the two charges' minima. A small v is a vacancy. HSE06's levels passed their lab check, missing 55 measured ones, mostly in Si, Ge and GaN, by 0.13 eV on average (10% of the gap), while HISS's and r²SCAN's failed it. HSE06's differences within a host missed by 0.14 eV, nearly their own mean size, its only three in oxides were about 0.4 eV too shallow, and no gate oxide or silicon nitride was checked."], "members": [{"member": "(+1/0)", "note": "Its own record has further notes."}, {"member": "(0/-1)", "note": "Its own record has further notes.", "HSE06": 0.25, "HISS": 0.34, "r²SCAN": 0.18}, {"member": "(-1/-2)", "note": "Its own record has further notes.", "HSE06": 0.53, "DD-r²SCAN": 0.52, "HISS": 0.68, "r²SCAN": 0.44}, {"member": "(-2/-3)", "note": "It's outside the gap in DD-r²SCAN and r²SCAN.", "HSE06": 0.77, "DD-r²SCAN": 0.75, "HISS": 0.91, "r²SCAN": 0.64}]}, {"quantity": "the mean of the two charges' relaxation energies, in eV", "methods_and_checks": ["DFT, in supercells of 120 to 224 sites, with the screened hybrid HSE06, r²SCAN with 1/ε∞ of exact exchange (DD-r²SCAN), the middle-range hybrid HISS and plain r²SCAN. Each has its own band edges and its own curves, along the line between the two charges' minima. A small v is a vacancy. These missed their lab check: 20 in HSE06, mostly in GaN, were too large by 0.17 eV on average (53% of their mean), as an offset and not a factor, though changes within a host were good to 28%."], "members": [{"member": "(+1/0)", "note": "Its own record has further notes."}, {"member": "(0/-1)", "note": "Its own record has further notes."}, {"member": "(-1/-2)", "note": "Its own record has further notes."}, {"member": "(-2/-3)"}]}, {"quantity": "the classical barrier to capturing an electron, in eV, where the level is in the gap and the curves give one under 2.5", "methods_and_checks": ["DFT, in supercells of 120 to 224 sites, with the screened hybrid HSE06, r²SCAN with 1/ε∞ of exact exchange (DD-r²SCAN), the middle-range hybrid HISS and plain r²SCAN. Each has its own band edges and its own curves, along the line between the two charges' minima. A small v is a vacancy. These missed their lab check: half of 16 in HSE06 were 0.12 to 2.3 eV where the measured activation energy is under 0.09, so a high one doesn't show that the real capture is slow."], "members": [{"member": "(+1/0)", "note": "Its own record has further notes. HSE06's is over 2.5. r²SCAN's rests on an extended curve."}, {"member": "(0/-1)", "note": "Its own record has further notes."}, {"member": "(-1/-2)", "note": "Its own record has further notes. HSE06's, DD-r²SCAN's and HISS's rest on an extended curve.", "r²SCAN": 0.01}, {"member": "(-2/-3)", "HSE06": 0.01, "HISS": 0.01}]}, {"quantity": "the classical barrier to capturing a hole, in eV, where the level is in the gap and the curves give one under 2.5", "methods_and_checks": ["DFT, in supercells of 120 to 224 sites, with the screened hybrid HSE06, r²SCAN with 1/ε∞ of exact exchange (DD-r²SCAN), the middle-range hybrid HISS and plain r²SCAN. Each has its own band edges and its own curves, along the line between the two charges' minima. A small v is a vacancy. These missed their lab check: half of 16 in HSE06 were 0.12 to 2.3 eV where the measured activation energy is under 0.09, so a high one doesn't show that the real capture is slow."], "members": [{"member": "(+1/0)", "note": "Its own record has further notes. HSE06's, DD-r²SCAN's and r²SCAN's rest on an extended curve.", "HSE06": 0.01, "r²SCAN": 0.0}, {"member": "(0/-1)", "note": "Its own record has further notes. HSE06's is 0.1 to 0.3, by where the extension begins. DD-r²SCAN's, HISS's and r²SCAN's rest on an extended curve."}, {"member": "(-1/-2)", "note": "Its own record has further notes. HSE06's is not found, as the level stops moving."}, {"member": "(-2/-3)", "note": "HSE06's and HISS's rest on an extended curve."}]}]}